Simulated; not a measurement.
{"formula": "SrCa6Rh", "space_group": "C2/c", "property": "electric field gradients and quadrupole couplings", "method": {"name": "r²SCAN", "program": "dft", "known_error": "In our tests on 74 crystals, 83 quadrupole couplings of various elements lay typically 10% from the measured ones, and within 25% four times in five, though small ones can be far off."}, "notes": ["The gradients are for atoms at rest. Vzz is the tensor's principal value of largest size. A coupling is the size of eQVzz/h, for the isotope's tabulated quadrupole moment Q (Stone, IAEA, INDC(NDS)-0833, 2021). A site's number counts its element's sites in the structure's order."], "caution": "Some of these results are doubtful; see the notes after them.", "structure": {"cell": {"a": 13.873, "b": 6.948, "c": 13.648, "beta": 101.81}, "sites": [["Sr", "4e", 0, 0.0843, 0.25], ["Ca", "8f", 0.0775, 0.4088, 0.8973], ["Ca", "8f", 0.1502, 0.0769, 0.5369], ["Ca", "8f", 0.2136, 0.418, 0.1734], ["Rh", "4c", 0.25, 0.25, 0]], "relaxed_in": "r²SCAN", "starting_structure": "a calculated one from the Alexandria database"}, "values": {"sites": {"Sr": {"Vzz_1e21_V_per_m2": -0.64, "asymmetry": 0.94, "isotope": "87Sr", "quadrupole_coupling_size_MHz": 4.75, "highest_NQR_line_MHz": 0.732}, "Ca1": {"Vzz_1e21_V_per_m2": -1.97, "asymmetry": 0.15, "Vzz_axis": "towards a neighbouring Rh", "isotope": "43Ca", "quadrupole_coupling_size_MHz": 1.95, "highest_NQR_line_MHz": 0.416}, "Ca2": {"Vzz_1e21_V_per_m2": -1.98, "asymmetry": 0.05, "Vzz_axis": "towards a neighbouring Rh", "isotope": "43Ca", "quadrupole_coupling_size_MHz": 1.95, "highest_NQR_line_MHz": 0.419}, "Ca3": {"Vzz_1e21_V_per_m2": -1.92, "asymmetry": 0.17, "Vzz_axis": "towards a neighbouring Rh", "isotope": "43Ca", "quadrupole_coupling_size_MHz": 1.89, "highest_NQR_line_MHz": 0.404}, "Rh": {"Vzz_1e21_V_per_m2": 0.94, "asymmetry": 0.82}}}, "ground_state": {"method": "r²SCAN", "program": "dft", "energy_above_hull_meV_per_atom": 14, "magnetic_order": "none"}, "notes_on_the_results": {"notes": ["At Sr and Rh, a coarser mesh of k-points may change the gradient by up to a quarter, or by 0.04 × 10²¹ V/m² where it is small.", "Where the asymmetry is near 1, Vzz's sign and axis say little."]}, "run_times": {"this_property": ["r²SCAN single point with electric field gradients, 2 runs (16 atoms): 24 s (147 k-points) and 47 s (300 k-points) on 16 vCPUs (Intel Xeon)."]}}